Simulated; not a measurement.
{"formula": "ZnCN2", "space_group": "I-42d", "property": "orbital make-up of the electronic states", "method": {"name": "r²SCAN, with Löwdin's projections of the states", "program": "our DFT code", "known_error": "In our tests on 61 crystals, our DFT code and VASP agreed within 0.05 eV on a centre and 1 point on a share nine times in ten, but another choice of orbitals often changes a share by 10 to 60% of itself, and typically moves a centre by 0.1 eV, or by 0.3 for an early metal's d and 0.7 for a metal's p."}, "notes": ["Our DFT code projects the states on free atoms' orbitals, made orthogonal by Löwdin's method, and our own script averages over energy, so counts and shares are approximate.", "A shell's centre is the mean energy of the middle 80% of its filled states, over all its element's atoms, and its marks are the means around their 10% and 90% points. Its count includes its share of the bonds, so a formally empty shell has one too.", "What a shell has below the lowest energy that is counted, as in the 2s bands of N, O and F, is left out, so its count can be short.", "In our tests against measurement (in arXiv:1505.05245 and arXiv:2007.11150), r²SCAN put the d states of Zn and Cd 1.6 to 3.2 eV too high.", "Energies are from the valence-band top, and states are counted down to −12 eV, or −17 for Zn 3d. A shell may have gaps between its marks, so its centre is a mean and needn't be a level. Weight in a distant band can pull a mark far out, and the centre too.", "The shares of the highest filled and the lowest empty state are means over any states that are degenerate with them. Those within 0.3 eV can differ, since a flatter band nearby can outweigh that state.", "The remaining notes are on the crystal's structure and ground state.", "The gap in r²SCAN is typically 20 to 30% too narrow, by our tests."], "caution": "Some of these results are doubtful; see the notes after them.", "structure": {"cell": {"a": 8.785, "c": 5.412}, "sites": [["Zn", "8d", 0.0464, 0.25, 0.125], ["C", "8d", 0.5686, 0.25, 0.125], ["N", "16e", 0.0724, 0.6913, 0.4201]], "relaxed_in": "r²SCAN", "starting_structure": "a measured one from the Crystallography Open Database"}, "values": {"filled_shells": {"Zn 3d": {"electrons_per_atom": 9.9, "centre_eV": -5.12, "lower_mark_eV": -6.6, "upper_mark_eV": -3.4}, "C 2p": {"electrons_per_atom": 1.9, "centre_eV": -4.9, "lower_mark_eV": -6.5, "upper_mark_eV": -3.2}, "N 2p": {"electrons_per_atom": 4.2, "centre_eV": -3.8, "lower_mark_eV": -7.2, "upper_mark_eV": -0.5}}, "shares_within_0.3_eV_of_the_valence_band_top_percent": {"N 2p": 87, "Zn 3d": 9, "C 2p": 1, "the rest": 3}, "shares_within_0.3_eV_of_the_conduction_band_bottom_percent": {"N 2p": 2, "C 2p": 2, "the rest": 95}, "shares_of_the_highest_filled_state_percent": {"N 2p": 87, "Zn 3d": 10, "C 2p": 1, "the rest": 2}, "shares_of_the_lowest_empty_state_percent": {"N 2p": 2, "C 2p": 1, "the rest": 97}}, "ground_state": {"method": "r²SCAN", "program": "our DFT code", "energy_above_hull_meV_per_atom": 0, "magnetic_order": "none"}, "notes_on_the_results": {"notes": ["The rest of the states lies in shells that aren't named, such as most elements' outer s, or in no orbital, as between the atoms. At the conduction-band bottom it is so large that the named shells are a poor description. Most metals' empty p shells aren't projected on, so their neighbours' counts and shares take in part of that weight.", "The remaining notes are on the crystal's structure and ground state.", "Learned potentials relaxed some other structures of this formula and put them higher, and DFT didn't calculate them, so one may still be lower."]}, "run_times": {"this_property": ["Our DFT code, r²SCAN single point with density of states (16 atoms, 6×6×6 k-mesh, 12×12×12 k-mesh for the density of states): 29 s on 16 vCPUs (Intel Xeon)."]}}